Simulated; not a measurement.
{"formula": "Nb(AsF6)F4", "space_group": "P-1", "property": "electronic permittivity and Born charges", "method": {"name": "HSE06 perturbation theory, with the ions held, on the structure from r²SCAN+rVV10", "program": "dft", "known_error": "In our tests of HSE06 on 19 crystals without moments, the electronic permittivity was typically 2% from the measured one, and at worst 35% too low."}, "notes": ["The indices and the reflectance, at normal incidence, hold well below the gap and above the vibrations, and the polarisability is by Clausius and Mossotti's relation. A single permittivity is a mean over directions, and the single index and the reflectance follow from the mean electronic permittivity. The principal indices are listed lowest first, and the birefringence is their spread.", "Tensors have x along a and y in the plane of a and b, and a Born tensor is that of the atom at its site's listed position, with a row for each direction of the field. An element's sites are numbered in the structure's order.", "The structure's stability wasn't tested in HSE06.", "The remaining notes are on the crystal's structure and ground state.", "The gap of a halide in r²SCAN+rVV10 is typically 25 to 35% too narrow, by our tests."], "values": {"electronic_permittivity": 2.05, "refractive_index": 1.43, "principal_refractive_indices": [1.421, 1.426, 1.444], "birefringence": 0.023, "reflectance_below_the_gap": 0.031, "electronic_polarisability_Å3_per_formula_unit": 10.2, "electronic_permittivity_tensor": [[2.08, 0, 0.01], [0, 2.02, -0.01], [0.01, -0.01, 2.03]], "born_charges_e": [{"site": "Nb", "mean": 4.7, "tensor": [[5.04, -0.03, 0.03], [-0.02, 4.44, 0.13], [-0.01, -0.15, 4.61]]}, {"site": "As", "mean": 4.05, "tensor": [[4.35, -0.07, 0.04], [-0.07, 4.23, -0.1], [0.09, 0.25, 3.56]]}, {"site": "F1", "mean": -0.85, "tensor": [[-1.14, -0.46, -0.38], [-0.41, -0.77, -0.26], [-0.33, -0.25, -0.64]]}, {"site": "F2", "mean": -0.88, "tensor": [[-0.51, 0.02, 0], [0.01, -0.63, 0.36], [0, 0.36, -1.51]]}, {"site": "F3", "mean": -0.82, "tensor": [[-0.53, 0.03, -0.02], [0.03, -1.07, 0.4], [-0.02, 0.54, -0.85]]}, {"site": "F4", "mean": -1.12, "tensor": [[-1.54, 0.87, 0.21], [0.73, -1.17, -0.13], [0.17, -0.15, -0.65]]}, {"site": "F5", "mean": -0.74, "tensor": [[-0.84, -0.16, 0.04], [-0.22, -0.84, 0.05], [0, -0.02, -0.53]]}, {"site": "F6", "mean": -0.81, "tensor": [[-0.82, 0.26, -0.07], [0.33, -1.08, 0.1], [-0.06, 0.06, -0.52]]}, {"site": "F7", "mean": -1.13, "tensor": [[-1.54, -0.87, -0.2], [-0.75, -1.18, -0.14], [-0.16, -0.16, -0.66]]}, {"site": "F8", "mean": -0.8, "tensor": [[-0.64, 0, -0.01], [0, -0.62, -0.14], [-0.02, -0.18, -1.15]]}, {"site": "F9", "mean": -0.76, "tensor": [[-0.62, -0.01, -0.02], [0, -0.62, -0.06], [-0.02, -0.08, -1.03]]}, {"site": "F10", "mean": -0.85, "tensor": [[-1.21, 0.42, 0.38], [0.38, -0.71, -0.22], [0.35, -0.21, -0.63]]}]}, "structure": {"cell": {"a": 5.574, "b": 6.812, "c": 9.284, "alpha": 87.6, "beta": 73.17, "gamma": 78.76}, "sites": [["Nb", "2i", 0.1662, 0.3666, 0.2299], ["As", "2i", 0.4613, 0.2559, 0.6932], ["F", "2i", 0.0032, 0.2207, 0.1438], ["F", "2i", 0.0928, 0.2772, 0.4245], ["F", "2i", 0.1572, 0.5947, 0.1172], ["F", "2i", 0.2152, 0.4603, 0.66], ["F", "2i", 0.254, 0.0969, 0.7242], ["F", "2i", 0.2892, 0.9127, 0.2762], ["F", "2i", 0.3395, 0.5517, 0.3424], ["F", "2i", 0.3591, 0.3395, 0.8769], ["F", "2i", 0.4381, 0.7848, 0.4959], ["F", "2i", 0.494, 0.2409, 0.1458]], "relaxed_in": "r²SCAN+rVV10", "starting_structure": "a guess, made by putting other elements into another crystal's structure, and relaxing or resizing it with learned potentials"}, "ground_state": {"method": "r²SCAN+rVV10", "program": "dft", "energy_above_hull_meV_per_atom": 0, "magnetic_order": "none"}, "run_times": {"this_property": ["HSE06 single point (24 atoms, 12 k-points): 30 s on 16 vCPUs (Intel Xeon).", "HSE06 DFPT permittivity and Born charges with their ground state (24 atoms, 12 k-points, further k-points of its own for the field's response): 3.0 min on 16 vCPUs (Intel Xeon).", "Together these used 56 vCPU-minutes."]}}